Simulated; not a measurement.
{"formula": "Sr2MnNbO6", "space_group": "I4/m", "property": "lattice thermal conductivity", "of": {"temperature_K": 300}, "method": {"name": "harmonic phonons by finite displacements in r²SCAN+U", "program": "Our DFT code for the forces and phonopy 4.13 for the interpolation, with our own scripts for the force constants and sums", "known_error": "In our tests of r²SCAN, 11 of 136 crystals with a measured structure had an imaginary mode, and in 7 crystals whose lowest mode was at 20i to 73i cm⁻¹, VASP's lay within 9 cm⁻¹ of it."}, "notes": ["Its magnetic state has less symmetry than its space group, as has any distortion that comes with it, which can split modes, and where it makes two kinds of one named point, the softer is listed.", "Wavevectors q are in the reciprocal axes of the conventional cell.", "The remaining notes are on the crystal's structure and ground state.", "In our tests on oxides, the gap in r²SCAN with a U missed measured ones by 0.5 eV on average, and was about as often too wide as too narrow.", "r²SCAN+U can choose the wrong magnetic order, or give one to a crystal that really has none."], "caution": "The crystal's structure or ground state is in some doubt; see the notes after the results.", "structure": {"cell": {"a": 5.675, "c": 7.766}, "sites": [["Sr", "4d", 0, 0.5, 0.25], ["Mn", "2a", 0, 0, 0], ["Nb", "2b", 0, 0, 0.5], ["O", "4e", 0, 0, 0.243], ["O", "8h", 0.223, 0.2899, 0]], "relaxed_in": "r²SCAN+U (U = 1.7 eV on Mn)", "starting_structure": "a calculated one from the Materials Project"}, "values": {"conductivity_W_per_m_K": null}, "ground_state": {"method": "r²SCAN+U", "program": "our DFT code", "energy_above_hull_meV_per_atom": 9, "magnetic_order": "antiferromagnetic"}, "notes_on_the_results": {"notes": ["No conductivity was calculated, since the Boltzmann equation needs every phonon to be real.", "There are imaginary modes at 5 of the 6 wavevectors that were calculated. The lowest calculated mode is 285i cm⁻¹ at q = (1/2, 0, 1/2). It has 99% of its kinetic energy on O, and moves the atoms mostly perpendicular to c. O moves furthest. So the crystal, as calculated, would distort at 0 K.", "The remaining notes are on the crystal's structure and ground state.", "The crystal lies 9 meV per atom above another structure of this formula, one from the Materials Project in space group P2_1/m."]}, "run_times": {"this_property": ["Our DFT code, r²SCAN+U single point, 91 runs (spin-polarised): from 34 s (20 atoms, 240 k-points) to 8.8 min (40 atoms, 120 k-points) on 16 vCPUs, summing to 3.6 h.", "Our DFT code, PBEsol+U single point, 4 runs (20 atoms, spin-polarised): from 12 s (24 k-points, light settings) to 21 s (32 k-points) on 4 vCPUs (Intel Xeon), summing to 68 s.", "Our DFT code, PBEsol+U single point, 2 runs (20 atoms, spin-polarised): 6 s (150 k-points) and 34 s (192 k-points) on 16 vCPUs.", "Our DFT code, PBEsol+U search for the lowest filling of the orbitals, 2 runs (20 atoms, 16 k-points, spin-polarised, light settings): 11 to 15 s each on 4 vCPUs (Intel Xeon).", "Our DFT code, PBEsol+U relaxation (20 atoms, 72 k-points, spin-polarised, 12 steps): 38 s on 16 vCPUs (Intel Xeon).", "Our DFT code, PBEsol+U single point with band energies, 3 runs (20 atoms, 150 k-points, spin-polarised): from 7 s (bands at 10 k-points) to 30 s (bands at 162 k-points) on 16 vCPUs, summing to 46 s.", "Our DFT code, PBEsol+U DFPT permittivity and Born charges with their ground state (20 atoms, 96 k-points, further k-points of its own for the field's response, spin-polarised): 58 s on 16 vCPUs (Intel Xeon).", "phonopy, phonon spectrum and thermal properties from given force constants (10 atoms): 8 s on 4 vCPUs (AMD EPYC).", "phonopy, phonon density of states from given force constants (10 atoms): 5 s on 4 vCPUs (AMD EPYC).", "Together these used 59 vCPU-hours."]}}